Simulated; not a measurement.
{"formula": "Pr6Fe13Tl", "space_group": "I4/mcm", "property": "orbital make-up of the electronic states", "method": {"name": "r²SCAN, with Löwdin's projections of the states", "program": "our DFT code", "known_error": "In our tests on 61 crystals, our DFT code and VASP agreed within 0.05 eV on a centre and 1 point on a share nine times in ten, but another choice of orbitals often changes a share by 10 to 60% of itself, and typically moves a centre by 0.1 eV, or by 0.3 for an early metal's d and 0.7 for a metal's p."}, "notes": ["Our DFT code projects the states on free atoms' orbitals, made orthogonal by Löwdin's method, and our own script averages over energy, so counts and shares are approximate.", "A shell's centre is the mean energy of the middle 80% of its filled states, over all its element's atoms, and its marks are the means around their 10% and 90% points. Its count includes its share of the bonds, so a formally empty shell has one too.", "Energies are from the Fermi level, and states are counted down to −12 eV, or −17 for Pr 5d, Tl 6s and Tl 6p. A shell may have gaps between its marks, so its centre is a mean and needn't be a level. Weight in a distant band can pull a mark far out, and the centre too.", "Densities of states are of both spins, and are converged to about 5%, except beside narrow peaks and in dips. Those at the Fermi level are averaged over about 0.1 eV, so beside a steep edge they take in its tail.", "The rest of the states lies in shells that aren't named, such as most elements' outer s, or in no orbital, as between the atoms. Most metals' empty p shells aren't projected on, so their neighbours' counts and shares take in part of that weight.", "The d shell of Pr is wide enough to take in part of the neighbours' states, so its weight in the filled states and at the Fermi level can be too high.", "These states are calculated without spin–orbit coupling, which would split Tl 6p.", "The remaining notes are on the crystal's structure and ground state.", "Pr is calculated as trivalent, with its 4f electrons held in the core, so their moment and levels are left out. Its PAW file is pslibrary's, regenerated with an added f projector that was set by agreement with VASP.", "r²SCAN puts the magnetic metals Cr, Fe and Co too low in energy beside many of their compounds, so one that has been made can seem unstable, most of all where that element is among its competing phases.", "The ground state's values with spin–orbit coupling are our DFT code's without it, plus the changes that VASP finds in r²SCAN, since our DFT code can't add it with our PAW files that hold 4f electrons in the core.", "r²SCAN can give a metal moments that are too large, or that the real one lacks, and can choose the wrong order."], "caution": "The crystal's structure or ground state is in some doubt; see the notes after the results.", "values": {"filled_shells": {"Pr 5d": {"electrons_per_atom": 2.3, "centre_eV": -1.4, "lower_mark_eV": -3.9, "upper_mark_eV": -0.3}, "Fe 3d": {"electrons_per_atom": 6.7, "centre_eV": -2.5, "lower_mark_eV": -4.4, "upper_mark_eV": -0.8}, "Tl 6s": {"electrons_per_atom": 1.4, "centre_eV": -6.72, "lower_mark_eV": -7.0, "upper_mark_eV": -5.2}, "Tl 6p": {"electrons_per_atom": 2.4, "centre_eV": -1.21, "lower_mark_eV": -2.5, "upper_mark_eV": -0.3}}, "states_at_the_fermi_level_per_eV_per_atom": 0.76, "mean_states_per_eV_per_atom_in_ranges_from_the_fermi_level": {"−1.5 to 0 eV": 1.27, "−0.3 to 0 eV": 0.78, "0 to 0.3 eV": 0.77, "0 to 1.5 eV": 0.91}, "shares_at_the_fermi_level_percent": {"Fe 3d": 46, "Pr 5d": 33, "Tl 6p": 4, "the rest": 17}, "states_at_the_fermi_level_per_eV_per_atom_of_its_element": {"Pr 5d": 0.83, "Fe 3d": 0.53, "Tl 6s": 0.037, "Tl 6p": 0.62}}, "structure": {"cell": {"a": 8.13, "c": 24.016}, "sites": [["Pr", "8f", 0, 0, 0.1061], ["Pr", "16l", 0.1614, 0.6614, 0.1861], ["Fe", "4d", 0, 0.5, 0], ["Fe", "16k", 0.067, 0.2086, 0], ["Fe", "16l", 0.112, 0.612, 0.4096], ["Fe", "16l", 0.1784, 0.6784, 0.0569], ["Tl", "4a", 0, 0, 0.25]], "relaxed_in": "r²SCAN", "starting_structure": "a calculated one from the Materials Project"}, "ground_state": {"method": "r²SCAN", "program": "our DFT code", "energy_above_hull_meV_per_atom": 27, "magnetic_order_without_4f_moments": "ferromagnetic", "kind_of_order_is_decided_in_this_method": false}, "notes_on_the_results": {"notes": ["Within 1.5 eV of the Fermi level the density of states, per eV and atom and averaged over about 0.1 eV, is highest (1.87) at −1.45 eV. Within 1.5 eV of the Fermi level it is lowest (0.58) at +0.60 eV.", "The remaining notes are on the crystal's structure and ground state.", "The magnetic order is undecided, since the lowest states are too close to rank with confidence."]}, "run_times": {"this_property": ["Our DFT code, r²SCAN single point with density of states (40 atoms, 5×5×5 k-mesh, 9×9×9 k-mesh for the density of states, spin-polarised): 11 min on 16 vCPUs (Intel Xeon)."]}}